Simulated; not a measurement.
{"formula": "AgV2Br6", "space_group": "P-31m", "property": "optical response and colour of a metal", "method": {"name": "r²SCAN+U+rVV10 (U = 1 eV on V)", "program": "dft", "known_error": "In our tests on 21 metals, its reflectance near 633 nm missed the measured one by 4 percentage points in the median, but by 19 to 28 in copper, TiN and AuAl₂, and in an earlier test by 38 in VN."}, "notes": ["The spectrum is that of independent particles, without local fields or spin–orbit coupling. The free electrons' damping isn't calculated, but taken as 0.1 eV. The transitions between bands are smeared by 0.1 eV, and their lifetimes, which would smooth peaks and dips, are left out.", "A reflectance is a flat surface's at normal incidence, and the colour is that of its mirror reflection in daylight. They and ε are means over polarisations. The film is free-standing and has that mean ε, and the sunlight is AM1.5G. The sphere is far smaller than the wavelength, and a value for a range is a mean over photon energy.", "These are the figures of the magnetic order that is given, and can change much with that order. The plasma energy and colour can be far off if the moments are false. Its magnetic order, with its orbitals, has less symmetry than the structure, and so adds to any difference between polarisations. Domains, or warmth, would average that part out.", "The lowest plasmon is taken as the first energy at which ε₁ rises through zero with an ε₂ under 2, or under 5 if that zero is sharp. The strongest peak of energy loss can lie far higher.", "The remaining notes are on the crystal's structure and ground state.", "r²SCAN+U+rVV10 can choose the wrong magnetic order, or give one to a crystal that really has none."], "caution": "The crystal's structure or ground state is in some doubt; see the notes after the results.", "values": {"unscreened_plasma_energy_of_free_electrons_eV": 0.53, "polarisation_of_plasmon_and_onset": "across c", "lowest_plasmon_eV": 0.51, "interband_onset_eV": null, "width_of_clear_window_above_plasmon_eV": 0.0, "reflectance_percent": {"450 nm": 16, "550 nm": 15, "633 nm": 13, "650 nm": 13}, "permittivity_at_633_nm": {"ε1": 4.5, "ε2": 0.29}, "interband_ε2": {"0.5 eV": 1.3, "0.75 eV": 1.2, "1 eV": 0.72, "1.25 eV": 0.54, "1.5 eV": 0.94, "2 eV": 0.24, "3 eV": 0.99, "5 eV": 4.6}, "colour_CIELAB": {"L*": 45, "a*": -2, "b*": -4, "C*": 4}, "sunlight_absorbed_by_an_opaque_piece_percent": 86, "daylight_through_a_10_nm_film_percent": 92, "width_of_hyperbolic_range_eV": null, "absorption_of_a_small_sphere_in_water_um2_per_um3": {"400 to 700 nm": 2.1, "700 to 1350 nm": 1.8}, "mean_interband_ε2_from_800_to_2500_nm": 0.86}, "structure": {"cell": {"a": 6.578, "c": 6.186}, "sites": [["Ag", "1a", 0, 0, 0], ["V", "2d", "1/3", "2/3", 0.5], ["Br", "6k", 0.3563, 0, 0.2612]], "relaxed_in": "r²SCAN+U+rVV10 (U = 1 eV on V)", "starting_structure": "a calculated one from the Alexandria database"}, "ground_state": {"method": "r²SCAN+U+rVV10", "program": "dft", "energy_above_hull_meV_per_atom": 27, "magnetic_order": "ferromagnetic"}, "notes_on_the_results": {"notes": ["The free electrons' plasma energy is 0.53 eV (0.6 across c and 0.3 along c). The plasmon is given for light polarised across c, where the crystal conducts best. With the transitions between bands, the lowest plasmon lies at 0.51 eV, where that polarisation's ε₁ rises through zero and ε₂, with the free electrons' part, is 1.6. By axis, the lowest plasmons are: 0.51 eV across c and none under 8 eV along c.", "Up to 8 eV, the mean ε₂ of the transitions between bands has local peaks of 1.0 at 1.6 eV and 4.8 at 5.2 eV. For light polarised across c, the ε₂ of the transitions between bands is already over 1 at 0.3 eV, the lowest energy that is looked at, so no onset is given. But it falls under 1 higher up. Counting only energies below 5 eV, it stays there longest from 0.93 eV, and that stretch ends at 3.19 eV. It is over 1 at the plasmon, so no clear window, in which it would stay under 1, opens there.", "At 633 nm, depending on the polarisation, it reflects 13% across c and 12% along c, a contrast of 2 points by the unrounded values.", "Between 0.5 and 5 eV, a small sphere of it in water absorbs with its most prominent peak at 1.64 eV, where its cross-section for each volume is 2.8 μm² per μm³ and ε is 4.5 + 1.8i for the polarisation that absorbs most. By 5 eV that cross-section has risen further, to 25. The sphere's plasmon needs ε₁ near −3.5 and a small ε₂.", "From 0.44 eV to 0.51 eV the crystal is hyperbolic: ε₁ is negative for one polarisation and positive for another, and in both larger in size than ε₂. The loss matters least at 0.47 eV, where ε is −1.2 + 2.2i across c and 2.6 + 1.4i along c. Its lower end is set by the positive ε₁, and just beyond it ε is 2.0 + 2.3i nearly perpendicular to the ab plane. Its upper end is set by the negative ε₁, and just beyond it ε is −1.1 + 1.2i across c.", "The order of its spins splits polarisations that the structure makes alike, so its contrast between polarisations and any hyperbolic range may owe something to that order, and aren't given as values.", "The remaining notes are on the crystal's structure and ground state.", "In its magnetic order, a distortion strains the crystal by up to 0.4% and shifts atoms by up to 0.02 Å, which is averaged out in the structure that is given.", "The crystal comes out as a metal with its U, which suits insulators: a U favours moments, and an order of charges or orbitals that would open a gap can be missed."]}, "run_times": {"this_property": ["r²SCAN+U+rVV10 single point with independent-particle optics (9 atoms, 480 k-points, 120-point k-mesh for the optics, 122 bands, k·p interpolation between the k-points, spin-polarised): 75 s on 16 vCPUs (Intel Xeon)."]}}